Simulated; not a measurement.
{"formula": "Ba6BiB3S12", "space_group": "P2_1/c", "property": "the gap in a hybrid made for molecules, with unscreened exchange at long range", "method": {"name": "a long-range corrected hybrid, starting from the crystal as relaxed in r²SCAN+rVV10", "program": "dft", "settings": {"hybrid": "CAM-B3LYP"}, "run_in": "CAM-B3LYP", "as_run": ["The DFT code calculated the crystal as relaxed in r²SCAN+rVV10, with no atom moved, in CAM-B3LYP, which has 19% exact exchange at short range and 65% at long range, with parameters fitted to molecules."], "in_general": "CAM-B3LYP (Yanai et al., 2004) and LC-ωPBE (Vydrov and Scuseria, 2006) lack a crystal's screening. Spin–orbit coupling and zero-point motion are left out. Allowing for those, in our tests CAM-B3LYP's gaps were 1 to 3 eV too wide in semiconductors and main-group oxides, and LC-ωPBE's 4 to 5, reaching 5 and 7 with partly filled d shells. CAM-B3LYP was within about 1 eV in alkali halides and alkaline-earth fluorides. The DFT code gives the levels and the moments. Our own scripts find the band edges, taking levels between the k-mesh's points from a like hybrid of shorter range.", "caveats": ["Spin–orbit coupling, which is left out, may narrow this gap. In our tests on 266 insulators with bismuth, pooled over methods from PBE and r²SCAN to hybrids and G₀W₀, it took 0.45 eV off the gap in the median, and up to 1.7."]}, "notes": ["The DFT code calculated the crystal as relaxed in r²SCAN+rVV10, with no atom moved, in CAM-B3LYP, which has 19% exact exchange at short range and 65% at long range, with parameters fitted to molecules."], "structure": {"cell": {"a": 12.902, "b": 21.126, "c": 8.367, "beta": 101.57}, "sites": [["Ba", "4e", 0.0115, 0.158, 0.3689], ["Ba", "4e", 0.109, 0.6324, 0.6601], ["Ba", "4e", 0.2638, 0.0822, 0.0638], ["Ba", "4e", 0.2694, 0.0125, 0.5518], ["Ba", "4e", 0.3678, 0.638, 0.4065], ["Ba", "4e", 0.4849, 0.6665, 0.9723], ["Bi", "4e", 0.2604, 0.2451, 0.7392], ["B", "4e", 0.0573, 0.0061, 0.7694], ["B", "4e", 0.2365, 0.7203, 0.0293], ["B", "4e", 0.4711, 0.5316, 0.7339], ["S", "4e", 0.0783, 0.0185, 0.2401], ["S", "4e", 0.0931, 0.0853, 0.7101], ["S", "4e", 0.1104, 0.205, 0.0253], ["S", "4e", 0.1335, 0.7379, 0.3938], ["S", "4e", 0.1653, 0.5477, 0.3485], ["S", "4e", 0.2296, 0.6346, 0.0339], ["S", "4e", 0.2631, 0.1533, 0.4225], ["S", "4e", 0.3365, 0.5571, 0.732], ["S", "4e", 0.3462, 0.7401, 0.6617], ["S", "4e", 0.4093, 0.2061, 0.1149], ["S", "4e", 0.4342, 0.0886, 0.8154], ["S", "4e", 0.4943, 0.5493, 0.206]], "relaxed_in": "r²SCAN+rVV10", "starting_structure": "a measured one from the Crystallography Open Database"}, "values": {"band_gap_by_CAM-B3LYP_in_eV": 6.28}, "notes_on_the_results": {"notes": ["Band gap (CAM-B3LYP): 6.28 eV, direct, at a point near k = (0.15, 0, −0.12). The valence bands are as high at a point near k = (0.09, 0, −0.27), to within 0.01 eV. Spin–orbit coupling, which is left out, may narrow this gap. In our tests on 266 insulators with bismuth, pooled over methods from PBE and r²SCAN to hybrids and G₀W₀, it took 0.45 eV off the gap in the median, and up to 1.7. r²SCAN+rVV10's own gap is 2.86 eV, and direct. Here k is in the reciprocal axes of the conventional cell."]}, "run_times": {"this_calculation": ["CAM-B3LYP single point (88 atoms, 3 k-points): 14 min on 32 vCPUs (Intel Xeon).", "The DFT code, double-range-separated hybrid single point with band energies (88 atoms, 3 k-points, bands at 3 k-points): 80 min on 32 vCPUs (AMD EPYC).", "Together these used 50 vCPU-hours."]}}